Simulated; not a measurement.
{"formula": "Ag2BeSnSe4", "space_group": "I-42m", "property": "point defect", "of": {"defect": "Sn on Be's site"}, "method": {"name": "r²SCAN+rVV10 supercell at one k-point, searched from several starting structures in PBEsol, corrected for its size, and set against HSE06's band edges", "program": "VASP 6.6.1, with our DFT code for the band edges and the permittivity, and pydefect 0.10.1 for the correction"}, "notes": ["Only the nearest neighbours are listed, so longer bonds may be left out.", "The remaining notes are on the crystal's structure and ground state.", "The ground state's two gaps alone don't show whether spin–orbit coupling has inverted the bands.", "r²SCAN+rVV10 puts Cu's and Ag's filled d levels too high, so such a compound's gap is typically 0.6 to 1.1 eV too narrow, and can close."], "caution": "Some of these results are doubtful; see the notes after them.", "structure": {"cell": {"a": 5.52, "c": 12.643}, "sites": [["Ag", "4d", 0, 0.5, 0.25], ["Be", "2a", 0, 0, 0], ["Sn", "2b", 0, 0, 0.5], ["Se", "8i", 0.2254, 0.2254, 0.1116]], "relaxed_in": "r²SCAN+rVV10", "starting_structure": "a calculated one, made by putting other elements into a structure from the Materials Project or the Crystallography Open Database and relaxing it with the learned potential PET-OMat"}, "values": {"host_band_gap_eV": 0.72, "stable_charges": [2, 0], "further_charges_may_be_stable": true, "transition_levels": [{"charges": "+2/0", "above_valence_band_eV": 0.57, "below_conduction_band_eV": 0.16}], "formation_energy_with_fermi_level_at_valence_band_top_eV": {"+2": 0.23, "0": 1.36}, "formation_energy_with_fermi_level_in_mid_gap_eV": 0.96, "growth_for_these_energies": {"favours_the_defect": "most", "chemical_potentials_from_elements_at_0_K_eV": {"Sn": -0.95, "Be": -1.7}, "in_equilibrium_with": ["the phases into which the crystal would decompose, in its place", "solid BeSe from the Materials Project", "solid SnSe₂ from the Materials Project", "solid Ag₈SnSe₆ from the Materials Project", "solid AgSnSe₂ from the Materials Project"]}, "opposite_growth": {"chemical_potentials_from_elements_at_0_K_eV": {"Sn": -1.24, "Be": -1.84}, "in_equilibrium_with": ["the phases into which the crystal would decompose, in its place", "solid BeSe from the Materials Project", "solid SnSe₂ from the Materials Project", "solid Ag₈SnSe₆ from the Materials Project", "solid AgSe₂ (structure by analogy)"], "adds_to_formation_energy_eV": 0.14}}, "ground_state": {"method": "r²SCAN+rVV10", "program": "our DFT code", "energy_above_hull_meV_per_atom": 54, "magnetic_order": "none"}, "notes_on_the_results": {"notes": ["Charges from +2 to 0 were calculated, in a supercell of 48 atoms whose images lie 10.8 Å apart. There, at one mean-value k-point, away from Γ, VASP relaxed ten defect structures with PBEsol, and then, with r²SCAN+rVV10, the best at each charge that the defect held. A relaxation stops, often at its first step in the second functional, once it is predicted to gain under 4 meV more in the first or 8 meV in the second, and that gain is counted. One that runs out of steps may have up to 50 meV left. The size correction (after Kumagai and Oba) uses a static permittivity of 9.5 to 12.0 by axis, from our DFT code's perturbation theory with r²SCAN. That functional gives this crystal a direct gap of only 0.19 eV, so the permittivity is a rough one, from a coarse k-mesh that avoids the points of high symmetry.", "Aligned by the mean electrostatic potential, HSE06's valence-band top lies 0.35 eV below r²SCAN+rVV10's, and its conduction-band bottom 0.22 eV above r²SCAN+rVV10's, whose gap is 0.15 eV with the supercell's settings. These values leave out spin–orbit coupling, which narrows the ground state's gap by 0.06 eV. Unless it is said below, a deep level stays put while those edges move, so its depth changes by that edge's shift.", "The level (+2/0) is where those two charges cross, but the charge +1 may be stable between them, since not every starting structure settled in the search for a distortion that traps its electron. The charge of 0 may not be stable at all, since the state at a charge of +1 may lie lower.", "At a charge of +2, it has 4 Se at 2.56 Å, where Be had 4 Se at 2.26 Å. At a charge of 0, it has 4 Se at 2.53 Å, where Be had 4 Se at 2.26 Å.", "These energies put the crystal 54 meV per atom above its competing phases of other formulas, so it is taken as level with them, which narrows the chemical potentials' range or fixes them.", "No run was made at a negative charge, since the search stops where PBEsol shows no level of the defect's own for more electrons, so such a state isn't ruled out. Not every starting structure settled in the search for a distortion that traps an electron at a charge of +2, so a lower state at a charge of +1 may have been missed.", "These further numbers aren't settled. A state at a charge of +1 isn't counted, since some of the charge is in a band. If it is counted, then by r²SCAN+rVV10's own states, at +2, +1 and 0, (+2/+1) lies 0.01 eV inside the conduction band. A carrier in a wide orbital is counted from its band edge there, and moves with it from r²SCAN to HSE06. The energy of so spread an electron depends on the cell. At its one k-point, the perfect crystal's lowest empty level lies 0.46 eV above the conduction-band bottom. At a charge of +1 the search for a trapped electron found one that is bound by 0.36 eV, but its level reached the gap's other edge, where this method can't follow it. The distortion that traps the electron costs 0.30 eV, so that its light would peak at 0.06 eV.", "No growth is in equilibrium with so unstable a crystal. Its own atoms' chemical potentials are on average 0.05 eV higher than those that are used, and one element's may be many times that, which would shift the formation energies, but not the levels."], "on_the_method": {"known_error": "This sort of defect wasn't checked systematically, but donors' levels deeper than 0.1 eV were 0.4 eV from measured ones on average, and anion vacancies' 0.6 eV; formation energies were 0.5 eV off for Schottky and Frenkel pairs, nearly all in halides, and a like calculation of neutral oxygen vacancies was 0.8 eV off."}}, "run_times": {"this_property": ["Our DFT code, r²SCAN single point, 2 runs (8 atoms): 7 s (75 k-points) and 14 s (200 k-points) on 4 vCPUs (AMD EPYC).", "Our DFT code, r²SCAN single point with band energies, 3 runs (8 atoms, 147 k-points): from 9 s (bands at 3 k-points) to 18 s (bands at 70 k-points) on 4 vCPUs (AMD EPYC), summing to 37 s.", "Our DFT code, HSE06 single point with band energies, 2 runs (8 atoms, 75 k-points): 51 s (bands at 1 k-point) and 80 s (bands at 3 k-points) on 16 vCPUs (AMD EPYC).", "Our DFT code, HSE06 single point (8 atoms, 75 k-points): 19 s on 16 vCPUs (AMD EPYC).", "Our DFT code, r²SCAN single point with band energies (8 atoms, 147 k-points, bands at 4 k-points): 10 s on 4 vCPUs (Intel Xeon 6975P-C).", "Our DFT code, r²SCAN DFPT permittivity and Born charges with their ground state (8 atoms, 75 k-points): 32 min on 4 vCPUs (Intel Xeon Platinum 8124M).", "Our DFT code, r²SCAN DFPT Γ-point phonons with their ground state (8 atoms, 75 k-points): 54 min on 4 vCPUs (Intel Xeon 6975P-C).", "pydefect, finite-size charge corrections, 10 runs: 2 to 3 s each on 4 vCPUs (AMD EPYC), summing to 22 s.", "Its runs, timed or not, include those on the perfect crystal, and any on an element, but not those behind its hull of competing phases."]}}